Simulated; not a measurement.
{"formula": "CdInSbTe", "space_group": "R3m", "property": "point defect", "of": {"defect": "Y on Cd's site"}, "method": {"name": "HSE06 supercell at one k-point, with the atoms held where r²SCAN+rVV10 left them after a search in PBEsol, and corrected for its size", "program": "VASP 6.6.1, with our DFT code for the band gap and the permittivities, and pydefect 0.10.1 for the correction", "known_error": "Twenty donors' levels were 0.13 eV from measured ones on average, but the eight deeper than 0.1 eV were 0.3 off and the worst 1.2."}, "notes": ["Only the nearest neighbours are listed, so longer bonds may be left out.", "A shallow level's depth isn't the hybrid's own, since the model takes its mass and permittivity from the study in r²SCAN.", "The remaining notes are on the crystal's structure and ground state.", "The ground state's two gaps alone don't show whether spin–orbit coupling has inverted the bands.", "Without spin–orbit coupling, a narrow gap in r²SCAN+rVV10 of a compound of Sb, Te, Hg or Tl can be too wide as well as too narrow.", "With spin–orbit coupling a gap in r²SCAN+rVV10 is usually too narrow, unless the bands are inverted, so it needn't be nearer the real one than the gap without."], "caution": "Some of these results are doubtful; see the notes after them.", "values": {"host_band_gap_eV": 0.81, "stable_charges": [1, 0], "transition_levels": [{"charges": "+1/0", "above_valence_band_eV": 0.81, "below_conduction_band_eV": 0.0, "kind": "shallow donor"}]}, "structure": {"cell": {"a": 4.605, "c": 22.666}, "sites": [["Cd", "3a", 0, 0, 0], ["In", "3a", 0, 0, 0.4961], ["Sb", "3a", 0, 0, 0.123], ["Te", "3a", 0, 0, 0.6217]], "relaxed_in": "r²SCAN+rVV10", "starting_structure": "a calculated one, made by putting other elements into a structure from the Materials Project or the Crystallography Open Database and relaxing it with the learned potential PET-OMat"}, "ground_state": {"method": "r²SCAN+rVV10", "program": "our DFT code", "energy_above_hull_meV_per_atom": 17, "magnetic_order": "none"}, "notes_on_the_results": {"notes": ["Charges from +1 to −1 were calculated, in a supercell of 48 atoms whose images lie 12.2 Å apart. There, at one mean-value k-point, away from Γ, VASP relaxed eight defect structures with PBEsol, and then, with r²SCAN+rVV10, the best at each charge that the defect held. A relaxation stops, often at its first step in the second functional, once it is predicted to gain under 4 meV more in the first or 8 meV in the second, and that gain is counted. One that runs out of steps may have up to 50 meV left. The size correction (after Kumagai and Oba) uses a static permittivity of 13.3 to 13.8 by axis. Across a direct gap of only 0.54 eV that permittivity may be too large, and so the correction too small.", "VASP then ran HSE06 on two of the defect's structures and on the perfect cell, with the atoms held. Those are the states that were stable in r²SCAN or might become so, and the hybrid hasn't tested any other charge. The valence-band top is the perfect cell's highest level, moved by r²SCAN's step from its k-point to the true top, and the gap of 0.8 eV is HSE06's by our DFT code. These values leave out spin–orbit coupling, which narrows the ground state's gap by 0.23 eV.", "As the Fermi level rises through the gap, the defect's charge goes from +1 to 0. (+1/0) is shallow: no deeper state of its electron was found, and a hydrogen-like model with a calculated band mass of 0.067 free-electron masses binds it by under 0.01 eV. No negative state was found to be stable in the gap.", "Counting from the valence-band top, the study from r²SCAN+rVV10's energies, in the same gap, has (+1/0) shallow, under 0.01 eV from the conduction-band bottom by a hydrogen-like model.", "At a charge of +1, it has 3 Te at 2.94 Å and 1 Sb at 2.98 Å, where Cd had 1 Sb at 2.79 Å and 3 Te at 2.85 Å.", "At a charge of −1 the extra electrons spread widely from each of the search's usual starting structures that settled in PBEsol, whose conduction band lies too low. So three distorted starting structures were relaxed again at a k-point where that band lies 0.15 eV higher. None gave a settled structure with those electrons localised in the gap. A DX centre isn't ruled out."]}, "run_times": {"this_property": ["Our DFT code, r²SCAN single point, 2 runs (4 atoms): 4 s (64 k-points) and 8 s (256 k-points) on 4 vCPUs (Intel Xeon 6975P-C).", "Our DFT code, r²SCAN single point with band energies, 3 runs (4 atoms, 196 k-points): from 5 s (bands at 3 k-points) to 24 s (bands at 98 k-points) on 4 vCPUs, summing to 34 s.", "Our DFT code, HSE06 single point (4 atoms, 108 k-points): 27 s on 16 vCPUs (AMD EPYC).", "Our DFT code, r²SCAN DFPT Γ-point phonons, permittivity and Born charges with their ground state (4 atoms, 256 k-points, further k-points of its own for the field's response): 2.1 min on 4 vCPUs (Intel Xeon 6975P-C).", "pydefect, finite-size charge corrections, 9 runs: 2 s each on 4 vCPUs (AMD EPYC), summing to 18 s.", "Its runs, timed or not, include those on the perfect crystal, and the semilocal search for the defect's structures."]}}